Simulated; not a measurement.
{"material": "Ni(111) on Al-ended Ti₂AlN(0001) (211 MAX structure)", "family": "metal films on ceramics with which they would react", "design": {"metal": "Ni(111)", "substrate": "Ti2AlN(0001):Al"}, "interface": "Ni(111) on Al-ended Ti₂AlN(0001) (211 MAX structure)", "metal_structure": "fcc", "model": "A clean film on a clean face, at 0 K. It is strained to a common cell with at least six of its atoms to a layer, and never to a smaller one or a multiple of that, even where the two lattices match, so it usually meets the face at many different sites. The work of adhesion is the work to part them, or twice the metal's surface energy if that is less. The contact angle follows from it by the Young–Dupré equation.", "method": "r²SCAN+rVV10 with PAW at 450 eV, in the DFT code. The learned potential PET-MAD searched for the face's reconstruction and the film's placing, and DFT relaxed the lowest that it found, with the ceramic's lower half held and the film's outer layers rigid. There is no dipole correction. Each material's crystal and surface energy, and an insulator's band edges, were calculated once beforehand, and aren't among this design's timed runs.", "check_against_measurements": {"summary": "This method failed its check. On 45 pairs that would react, changes in the work of adhesion were 1.3 J/m² from those of liquid drops, mostly read at second hand, where 0.45 was allowed and predicting none gives 0.94. Under half of the large changes had the right sign. The drops' works were divided by 0.78, for temperature. A real drop lies on the products of its reaction, while this film lies on the unreacted crystal. The angle was not scored, and the height and any barrier are unchecked.", "properties": {}}, "warnings": ["This face's ending names its highest atoms, or an ionic crystal's highest cation, which needn't make up its whole outer plane.", "The pair was screened for reactions by a potential with no spin, which can miss this metal's."], "caution": "Some of these results are doubtful; see the notes after them.", "work_of_adhesion_J_per_m2": 4.26, "work_to_part_J_per_m2": 4.26, "work_to_part_before_sides_relax_J_per_m2": 4.46, "work_to_part_by_PET_MAD_J_per_m2": 4.25, "given_back_as_sides_relax_J_per_m2": {"film": 0.13, "ceramic": 0.07}, "contact_angle_degrees": 43, "metal_surface_energy_J_per_m2": 2.47, "ceramic_surface_energy_mean_of_both_faces_J_per_m2": 2.55, "first_layer_above_highest_ceramic_atom_angstrom": 2.0, "first_layer_to_nearest_ceramic_atom": {"Ni–Al": {"least_angstrom": 2.28, "mean_angstrom": 2.37, "film_atoms": 13, "film_atoms_near_the_least": 13, "near_means_within_angstrom": 0.35}, "Ni–Ti": {"least_angstrom": 4.19, "mean_angstrom": 4.38, "film_atoms": 13, "film_atoms_near_the_least": 13, "near_means_within_angstrom": 0.35}, "Ni–N": {"least_angstrom": 5.35, "mean_angstrom": 5.53, "film_atoms": 13, "film_atoms_near_the_least": 11, "near_means_within_angstrom": 0.35}}, "in_the_top_angstrom_of_a_cell_of_the_bare_face": "1 Al", "area_angstrom2": 68.8, "film_principal_strains": [0.0085, 0.0085], "angle_as_laid_between_film_shortest_in_plane_bond_and_face_shortest_repeat_degrees": 13.9, "k_mesh": [3, 3, 1], "crystals": ["Ti₂AlN is indexed in P63/mmc, with a = 2.971 Å, c = 13.601 Å, as DFT relaxed it. It started from the Materials Project's entry mp-4978, which PET-MAD relaxed first."], "structure_relaxed_by_PET_MAD": {"cell_angstrom": [[8.913, 0.0, 0.0], [4.456, 7.719, 0.0], [0.0, 0.0, 30.334]], "elements": ["Al", "Al", "Al", "Al", "Al", "Al", "Al", "Al", "Al", "Ti", "Ti", "Ti", "Ti", "Ti", "Ti", "Ti", "Ti", "Ti", "N", "N", "N", "N", "N", "N", "N", "N", "N", "Ti", "Ti", "Ti", "Ti", "Ti", "Ti", "Ti", "Ti", "Ti", "Al", "Al", "Al", "Al", "Al", "Al", "Al", "Al", "Al", "Ti", "Ti", "Ti", "Ti", "Ti", "Ti", "Ti", "Ti", "Ti", "N", "N", "N", "N", "N", "N", "N", "N", "N", "Ti", "Ti", "Ti", "Ti", "Ti", "Ti", "Ti", "Ti", "Ti", "Ni", "Ni", "Ni", "Ni", "Ni", "Ni", "Ni", "Ni", "Ni", "Ni", "Ni", "Ni", "Ni", "Ni", "Ni", "Ni", "Ni", "Ni", "Ni", "Ni", "Ni", "Ni", "Ni", "Ni", "Ni", "Ni", "Ni", "Ni", "Ni", "Ni", "Ni", "Ni", "Ni", "Ni", "Ni", "Ni", "Ni", "Ni", "Ni", "Ni", "Ni", "Ni", "Ni", "Ni", "Ni", "Ni", "Ni", "Ni", "Ni", "Ni", "Ni", "Ni"], "positions_angstrom": [[4.7, 5.858, 16.894], [1.475, 0.744, 16.853], [2.708, 3.281, 16.898], [7.514, 6.058, 16.85], [4.365, 0.901, 16.854], [5.927, 3.286, 16.889], [10.414, 6.28, 16.896], [7.546, 0.915, 16.889], [8.783, 3.519, 16.891], [5.947, 6.853, 14.573], [2.956, 1.707, 14.576], [4.445, 4.266, 14.607], [8.91, 6.87, 14.575], [5.943, 1.701, 14.588], [7.409, 4.288, 14.588], [11.9, 6.864, 14.605], [8.916, 1.725, 14.589], [10.379, 4.301, 14.608], [0.0, 0.003, 13.434], [1.478, 2.582, 13.433], [2.966, 5.144, 13.459], [2.967, -0.002, 13.414], [4.453, 2.565, 13.436], [5.929, 5.136, 13.432], [5.948, -0.005, 13.432], [7.423, 2.571, 13.432], [8.903, 5.146, 13.434], [4.448, 5.996, 12.276], [1.478, 0.858, 12.264], [2.966, 3.433, 12.276], [7.422, 5.996, 12.263], [4.457, 0.855, 12.264], [5.935, 3.425, 12.27], [10.4, 5.998, 12.276], [7.427, 0.854, 12.27], [8.908, 3.43, 12.27], [5.942, 6.861, 10.035], [2.971, 1.715, 10.035], [4.456, 4.288, 10.035], [8.913, 6.861, 10.035], [5.942, 1.715, 10.035], [7.427, 4.288, 10.035], [11.884, 6.861, 10.035], [8.913, 1.715, 10.035], [10.398, 4.288, 10.035], [4.454, 6.005, 7.791], [1.484, 0.859, 7.791], [2.969, 3.432, 7.791], [7.425, 6.005, 7.791], [4.454, 0.859, 7.791], [5.94, 3.432, 7.791], [10.396, 6.005, 7.791], [7.425, 0.859, 7.791], [8.911, 3.432, 7.791], [8.911, 0.002, 6.629], [10.396, 2.575, 6.629], [11.882, 5.148, 6.629], [2.969, 0.002, 6.629], [4.454, 2.575, 6.629], [5.94, 5.148, 6.629], [5.94, 0.002, 6.629], [7.425, 2.575, 6.629], [8.911, 5.148, 6.629], [5.94, 6.863, 5.5], [2.969, 1.717, 5.5], [4.454, 4.29, 5.5], [8.911, 6.863, 5.5], [5.94, 1.717, 5.5], [7.426, 4.29, 5.5], [11.882, 6.863, 5.5], [8.911, 1.717, 5.5], [10.396, 4.29, 5.5], [12.766, 6.177, 18.96], [15.199, 6.782, 18.741], [8.744, 7.201, 18.744], [16.076, 9.121, 18.748], [11.055, 7.83, 18.836], [9.499, 9.731, 18.824], [12.289, 3.801, 18.981], [13.514, 8.508, 18.821], [11.857, 10.274, 18.742], [5.661, 4.468, 18.848], [14.369, 10.805, 18.847], [8.082, 4.872, 18.823], [10.463, 5.402, 18.968], [13.24, 4.768, 20.907], [6.716, 5.351, 20.836], [9.08, 5.911, 20.857], [7.389, 7.701, 20.798], [11.459, 6.521, 20.902], [9.761, 8.297, 20.833], [17.007, 10.064, 20.859], [13.901, 7.128, 20.853], [12.161, 8.89, 20.826], [10.492, 10.694, 20.829], [14.601, 9.455, 20.837], [8.429, 3.52, 20.828], [10.83, 4.101, 20.907], [4.644, 3.347, 22.832], [7.044, 3.941, 22.832], [9.444, 4.535, 22.832], [7.73, 6.316, 22.832], [11.843, 5.128, 22.832], [10.129, 6.91, 22.832], [8.415, 8.691, 22.832], [14.243, 5.722, 22.832], [12.529, 7.504, 22.832], [10.815, 9.285, 22.832], [14.928, 8.097, 22.832], [13.214, 9.878, 22.832], [15.614, 10.472, 22.832], [12.872, 6.118, 24.834], [15.271, 6.712, 24.834], [8.758, 7.306, 24.834], [15.957, 9.087, 24.834], [11.158, 7.899, 24.834], [9.444, 9.68, 24.834], [12.186, 3.743, 24.834], [13.557, 8.493, 24.834], [11.843, 10.274, 24.834], [5.673, 4.337, 24.834], [14.243, 10.868, 24.834], [8.072, 4.931, 24.834], [10.472, 5.524, 24.834]]}, "structure_relaxed_by_DFT": {"cell_angstrom": [[8.913, 0.0, 0.0], [4.456, 7.719, 0.0], [0.0, 0.0, 30.334]], "elements": ["Al", "Al", "Al", "Al", "Al", "Al", "Al", "Al", "Al", "Ti", "Ti", "Ti", "Ti", "Ti", "Ti", "Ti", "Ti", "Ti", "N", "N", "N", "N", "N", "N", "N", "N", "N", "Ti", "Ti", "Ti", "Ti", "Ti", "Ti", "Ti", "Ti", "Ti", "Al", "Al", "Al", "Al", "Al", "Al", "Al", "Al", "Al", "Ti", "Ti", "Ti", "Ti", "Ti", "Ti", "Ti", "Ti", "Ti", "N", "N", "N", "N", "N", "N", "N", "N", "N", "Ti", "Ti", "Ti", "Ti", "Ti", "Ti", "Ti", "Ti", "Ti", "Ni", "Ni", "Ni", "Ni", "Ni", "Ni", "Ni", "Ni", "Ni", "Ni", "Ni", "Ni", "Ni", "Ni", "Ni", "Ni", "Ni", "Ni", "Ni", "Ni", "Ni", "Ni", "Ni", "Ni", "Ni", "Ni", "Ni", "Ni", "Ni", "Ni", "Ni", "Ni", "Ni", "Ni", "Ni", "Ni", "Ni", "Ni", "Ni", "Ni", "Ni", "Ni", "Ni", "Ni", "Ni", "Ni", "Ni", "Ni", "Ni", "Ni", "Ni", "Ni"], "positions_angstrom": [[4.667, 5.856, 16.856], [1.46, 0.77, 16.826], [2.726, 3.317, 16.857], [7.504, 6.041, 16.824], [4.382, 0.903, 16.826], [5.932, 3.295, 16.854], [10.427, 6.258, 16.855], [7.534, 0.92, 16.852], [8.788, 3.503, 16.853], [5.949, 6.857, 14.584], [2.96, 1.709, 14.586], [4.445, 4.268, 14.613], [8.91, 6.871, 14.585], [5.942, 1.702, 14.593], [7.411, 4.293, 14.593], [11.904, 6.864, 14.612], [8.921, 1.726, 14.594], [10.382, 4.307, 14.613], [0.004, 0.003, 13.436], [1.483, 2.586, 13.436], [2.969, 5.146, 13.454], [2.969, 0.0, 13.418], [4.453, 2.567, 13.437], [5.929, 5.14, 13.435], [5.951, -0.006, 13.435], [7.425, 2.573, 13.436], [8.906, 5.15, 13.437], [4.451, 6.001, 12.266], [1.482, 0.861, 12.257], [2.969, 3.435, 12.266], [7.424, 6.0, 12.257], [4.458, 0.858, 12.257], [5.938, 3.429, 12.261], [10.4, 6.002, 12.266], [7.428, 0.858, 12.261], [8.91, 3.434, 12.261], [5.942, 6.861, 10.035], [2.971, 1.715, 10.035], [4.456, 4.288, 10.035], [8.913, 6.861, 10.035], [5.942, 1.715, 10.035], [7.427, 4.288, 10.035], [11.884, 6.861, 10.035], [8.913, 1.715, 10.035], [10.398, 4.288, 10.035], [4.454, 6.005, 7.791], [1.484, 0.859, 7.791], [2.969, 3.432, 7.791], [7.425, 6.005, 7.791], [4.454, 0.859, 7.791], [5.94, 3.432, 7.791], [10.396, 6.005, 7.791], [7.425, 0.859, 7.791], [8.911, 3.432, 7.791], [8.911, 0.002, 6.629], [10.396, 2.575, 6.629], [11.882, 5.148, 6.629], [2.969, 0.002, 6.629], [4.454, 2.575, 6.629], [5.94, 5.148, 6.629], [5.94, 0.002, 6.629], [7.425, 2.575, 6.629], [8.911, 5.148, 6.629], [5.94, 6.863, 5.5], [2.969, 1.717, 5.5], [4.454, 4.29, 5.5], [8.911, 6.863, 5.5], [5.94, 1.717, 5.5], [7.426, 4.29, 5.5], [11.882, 6.863, 5.5], [8.911, 1.717, 5.5], [10.396, 4.29, 5.5], [12.784, 6.179, 18.97], [15.199, 6.783, 18.755], [8.755, 7.204, 18.758], [16.074, 9.132, 18.761], [11.084, 7.832, 18.858], [9.508, 9.72, 18.842], [12.288, 3.798, 18.984], [13.52, 8.527, 18.838], [11.856, 10.279, 18.786], [5.653, 4.453, 18.864], [14.361, 10.832, 18.866], [8.075, 4.874, 18.838], [10.472, 5.415, 18.972], [13.237, 4.768, 20.925], [6.716, 5.352, 20.854], [9.088, 5.914, 20.874], [7.394, 7.704, 20.813], [11.47, 6.516, 20.92], [9.769, 8.295, 20.853], [17.009, 10.068, 20.878], [13.907, 7.129, 20.873], [12.17, 8.89, 20.853], [10.49, 10.695, 20.855], [14.608, 9.465, 20.856], [8.436, 3.529, 20.854], [10.838, 4.112, 20.925], [4.649, 3.349, 22.857], [7.049, 3.943, 22.857], [9.448, 4.537, 22.857], [7.734, 6.318, 22.857], [11.848, 5.13, 22.857], [10.134, 6.912, 22.857], [8.42, 8.693, 22.857], [14.248, 5.724, 22.857], [12.534, 7.505, 22.857], [10.82, 9.286, 22.857], [14.933, 8.099, 22.857], [13.219, 9.88, 22.857], [15.619, 10.474, 22.857], [12.877, 6.12, 24.858], [15.276, 6.714, 24.858], [8.763, 7.307, 24.858], [15.962, 9.089, 24.858], [11.163, 7.901, 24.858], [9.449, 9.682, 24.858], [12.191, 3.745, 24.858], [13.562, 8.495, 24.858], [11.848, 10.276, 24.858], [5.678, 4.339, 24.858], [14.248, 10.87, 24.858], [8.077, 4.932, 24.858], [10.477, 5.526, 24.858]]}, "notes_on_the_results": {"warnings": ["Some of the ceramic's atoms have moments in the joined cell, so its bare slab was relaxed with spin too, from those moments. That lowered it by 0.07 J/m², with moments that ended at up to 0.33 μB. The work to part allows for this, though only roughly, since the two cells' moments needn't be arranged alike. The ceramic's surface energy doesn't.", "By PET-MAD's energies of known phases, these two would react, by 0.31 eV an atom. This is their contact before any new phase has grown."]}, "run_times": ["search of a film's placings with PET-MAD (124 atoms): 55 s on 16 vCPUs (Intel Xeon).", "r²SCAN+rVV10 relaxation of a slab (124 atoms): 337 s on 60 vCPUs (Intel Xeon).", "r²SCAN+rVV10 relaxation of a slab, 5 runs (52 to 72 atoms): 31 to 900 s each on 16 vCPUs (Intel Xeon)."]}